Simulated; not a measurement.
{"formula": "Tl2O3", "space_group": "Ia-3", "property": "relaxed structure and ground state", "method": {"name": "PBE", "program": "VASP 6.6.1", "in_general": "The crystal is relaxed with density functional theory in VASP, a plane-wave PAW code, using PBE, a GGA functional, with spin. DFT starts from a learned potential's guess (PET-MAD or PET-OMat) where that lies near the starting structure, and from the starting structure too where the guess goes far. A few collinear magnetic orders are tried wherever a moment survives, and the relaxation keeps the starting symmetry unless such an order lowers it. All this is at 0 K, for perfectly ordered crystals, without zero-point energy, spin–orbit coupling, a Hubbard U or long-range dispersion forces. VASP gives the energies, forces and stresses, and our own optimiser moves the atoms and the cell, with the stress corrected for the finite cutoff."}, "structure": {"cell": {"a": 10.769}, "sites": [["Tl", "8a", 0, 0, 0], ["Tl", "24d", 0.2834, 0, 0.25], ["O", "48e", 0.0957, 0.1379, 0.6336]], "relaxed_in": "PBE", "starting_structure": "a measured one from the Crystallography Open Database", "before_relaxation": {"space_group": "Ia-3", "cell": {"a": 10.536}, "sites": [["Tl", "8a", 0, 0, 0], ["Tl", "24d", 0.2843, 0, 0.25], ["O", "48e", 0.1069, 0.1482, 0.6397]]}}, "values": {"volume_Å3_per_atom": 15.61, "density_g_per_cm3": 9.72, "formation_energy_eV_per_atom": -0.635, "band_gap_eV": 0.0, "magnetic_order": "none"}, "measured": ["Measured at an unlisted temperature: a = 10.536 Å (Berastegui et al., Solid State Sciences 6, 433, 2004; COD 1535188). The relaxed volume is 6.8% larger. In the measured cell, the relaxed fractional coordinates put every atom within 0.18 Å of its measured place. One Tl atom's 6 nearest O in the measured crystal lie at a mean of 2.42 Å, and in the relaxed one the same atoms lie at a mean of 2.31 Å. Either the calculation or the measurement may be at fault, since published coordinates are often much less sure than the cell."], "notes_on_the_results": {"notes": ["Relaxed Tl₂O₃: space group Ia-3, 40 atoms in the primitive cell, 15.61 Å³ per atom, 9.72 g/cm³", "Neighbours: Tl1 has 6 O at 2.31 Å [TlO₆ octahedron, angles 81 to 99°]. Tl2 has 6 O (2 at 2.26, 2 at 2.34 and 2 at 2.36 Å). O has 4 Tl at 2.26 to 2.36 Å. The shortest Tl–Tl distance is 3.56 Å.", "DFT ends in this structure both from the starting structure and from a learned potential's guess.", "Formation energy: −0.635 eV per atom, from hcp Tl (space group P6_3/mmc) and O₂ molecules.", "Magnetism: no moments survive from a start with parallel spins.", "Band gap (PBE): none, or under 0.05 eV, as the valence and conduction bands touch or nearly do. The density of states at the Fermi level, averaged over about 0.1 eV, is 0.09 per eV per atom."]}, "run_times": {"this_calculation": ["The learned potential PET-MAD, first guess at the structure, which DFT may not use (40 atoms): 13 s on 4 vCPUs (Intel Xeon).", "VASP, PBE single point, 3 runs (40 atoms): from 1.7 min (2×2×2 k-mesh, spin-polarised, light settings) to 5.5 min (5×5×5 k-mesh) on 32 vCPUs, summing to 8.9 min.", "The learned potential PET-OMat, finite-difference Hessian to precondition DFT's relaxation, 2 runs (40 atoms): 9 to 10 s each on 4 vCPUs (AMD EPYC).", "VASP, PBE relaxation, 2 runs (40 atoms, 4 steps): 7.7 min (32 k-points) and 9.6 min (3×3×3 k-mesh) on 32 vCPUs (AMD EPYC).", "VASP, PBE single point with band energies (40 atoms, 5×5×5 k-mesh, bands at 21 k-points): 10 min on 32 vCPUs (AMD EPYC).", "Together these used 19 vCPU-hours."]}}